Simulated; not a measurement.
{"formula": "BaSrCaWO6", "space_group": "Cm", "property": "large polarons", "method": {"name": "r²SCAN, by Fröhlich's model and Feynman's solution of it, from the band masses, the Born charges and the vibrations at Γ", "program": "dft", "known_error": "In our tests on six simple semiconductors and halides, the electrons' coupling lay within 20% of the value that follows from measurements in five (listed by Devreese, arXiv:cond-mat/0004497) and was half of it in CuCl (whose measured phonon we took from memory), and holes, edges of d or f bands and compounds of Pb, Bi or Po weren't tested."}, "notes": ["Spin–orbit coupling is left out. Where an edge is made of the levels of W, other than s levels, it can change that carrier's mass severalfold, and the other values change with the mass.", "Masses are in electron masses, at the polar phonons' energy from each band edge, and α is the Fröhlich coupling. The model leaves out short-range forces, which can trap a carrier whatever its α.", "Here k is in the reciprocal vectors of the cell that is given.", "The remaining notes are on the crystal's structure and ground state.", "In a wide-gap oxide of Ti, V, Nb, Ta, Mo or W, the gap in r²SCAN is typically 0 to 15% below the measured edge of absorption, by our tests."], "caution": "Some of these results are doubtful; see the notes after them.", "structure": {"cell": {"a": 10.121, "b": 5.87, "c": 5.92, "beta": 125.15}, "sites": [["Ba", "2a", 0, 0, 0], ["Sr", "2a", 0.4975, 0, 0.4826], ["Ca", "2a", 0.2501, 0, 0.747], ["W", "2a", 0.7487, 0, 0.2472], ["O", "2a", 0.5236, 0, 0.9388], ["O", "2a", 0.976, 0, 0.5315], ["O", "4b", 0.2093, 0.2769, 0.4419], ["O", "4b", 0.2861, 0.2605, 0.0681]], "relaxed_in": "r²SCAN", "starting_structure": "a calculated one from the Materials Project"}, "values": {"electron_frohlich_coupling": null, "electron_polaron_binding_meV": null, "electron_polaron_mass_m_e": null, "hole_frohlich_coupling": null, "hole_polaron_binding_meV": null, "hole_polaron_mass_m_e": null, "mean_longitudinal_polar_phonon_meV": null}, "ground_state": {"method": "r²SCAN", "program": "dft", "energy_above_hull_meV_per_atom": 14, "magnetic_order": "none"}, "notes_on_the_results": {"notes": ["A polar vibration is so soft that the coupling depends on small errors in the forces. The lowest polar one lies at 7i cm⁻¹, and its kinetic energy is 69% O and 28% Sr. Adding (2.5 meV)² to the square of each vibration's energy changes the coupling by more than our limit of 8%.", "ε∞ is 4.08 and ε₀ is too large to be sure of, and 1/ε∞ − 1/ε₀, as a mean over directions, is 0.243. The longitudinal polar modes that screen most lie between 3 and 90 meV. One mean stands for them only roughly. Of all this, only ε∞ counts as a value.", "Electrons, at the zone-boundary point k = (1, 0, 0): the conductivity mass is 1.0, and α uses ⟨√m⟩² = 1.2. Summed over the polar modes, α is 6.89, and with a mean phonon of 31 meV the length √(ħ/2mω) is 10.3 Å. The polaron is bound by 247 meV, and its mass is 28. With the band's anisotropy, the coupling is taken to add to the polaron's mass as α = 7.81 would in a round band. By direction and band, the masses run from about 0.71 to 3.5 or more, so one mass stands for them only roughly. The polaron's binding and mass are unsure, since so strongly coupled a carrier may well trap itself and hop, which a large polaron's model doesn't describe. None of these numbers for the electrons counts as a value, since they rest on that soft vibration, and since in r²SCAN another valley at the zone-boundary point k = (0.5, 0.5, −0.5), or a flat stretch of the band, lies within 0.05 eV of their edge, and the model leaves that out.", "Holes, at the zone-boundary point k = (1, 0, 0): the conductivity mass is 2.9, and α uses ⟨√m⟩² = 3.4. Summed over the polar modes, α is 11.88, and with a mean phonon of 31 meV the length √(ħ/2mω) is 6.0 Å. The polaron is bound by 554 meV, and its mass is 2200. With the band's anisotropy, the coupling is taken to add to the polaron's mass as α = 14.90 would in a round band. By direction and band, the masses run from about 1.8 to 16 or more, so one mass stands for them only roughly. The polaron's binding and mass are unsure, since so strongly coupled a carrier may well trap itself and hop, which a large polaron's model doesn't describe. None of these numbers for the holes counts as a value, since they rest on that soft vibration, and since in r²SCAN another valley at a point near k = (0.5, 0.5, −0.5), or a flat stretch of the band, lies within 0.05 eV of their edge, and the model leaves that out.", "The lowest vibration at Γ, at 7i cm⁻¹, is too near zero to tell whether the crystal would distort."]}, "run_times": {"this_property": ["r²SCAN DFPT Γ-point phonons, permittivity and Born charges with their ground state (10 atoms, 4×4×4 k-mesh, further k-points of its own for the field's response): 38 s on 16 vCPUs (Intel Xeon).", "r²SCAN single point with band energies, 7 runs (10 atoms, 4×4×4 k-mesh): from 13 s (bands at 22 k-points) to 46 s (bands at 105 k-points) on 4 vCPUs (Intel Xeon), summing to 2.9 min.", "Together these used 22 vCPU-minutes."]}}